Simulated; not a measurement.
{"formula": "HfZrO4", "space_group": "P2_1", "property": "point defect", "of": {"defect": "Y on Zr's site"}, "method": {"name": "r²SCAN supercell at one k-point, searched from several starting structures in PBEsol, corrected for its size, and set against HSE06's band edges, with the energies of the states that are stable or nearly so from a larger supercell of 192 atoms", "program": "VASP 6.6.1, with our DFT code for the band edges and the permittivity, and pydefect 0.10.1 for the correction", "known_error": "Twenty-four acceptors' levels were 0.26 eV from measured ones on average, and mostly too deep, and localised holes were up to 0.8 eV too deep; formation energies were 0.5 eV off for Schottky and Frenkel pairs, nearly all in halides, and a like calculation of neutral oxygen vacancies was 0.8 eV off; those tests had no larger supercell, with which 21 acceptors' error fell from 0.22 to 0.16 eV."}, "notes": ["Charges from +1 to −1 were calculated, in a supercell of 96 atoms whose images lie 10.5 Å apart. There, at one mean-value k-point, away from Γ, VASP relaxed 26 defect structures with PBEsol, and then, with r²SCAN, the best at each charge that the defect held. A relaxation stops, often at its first step in the second functional, once it is predicted to gain under 4 meV more in the first or 8 meV in the second, and that gain is counted. One that runs out of steps may have up to 50 meV left. The size correction (after Kumagai and Oba) uses a static permittivity of 20 to 26 by axis.", "The remaining notes are on the crystal's structure and ground state.", "The gap in r²SCAN is typically 20 to 30% too narrow, by our tests."], "caution": "Some of these results are doubtful; see the notes after them.", "values": {"host_band_gap_eV": 5.71, "stable_charges": [1, 0, -1], "transition_levels": [{"charges": "+1/0", "above_valence_band_eV": null, "below_conduction_band_eV": null}, {"charges": "0/-1", "above_valence_band_eV": 0.76, "below_conduction_band_eV": 4.94, "kind": "hole localised at the defect"}], "formation_energy_with_fermi_level_at_valence_band_top_eV": {"+1": 1.28, "0": 1.77, "-1": 2.53}, "formation_energy_with_fermi_level_in_mid_gap_eV": -0.32, "growth_for_these_energies": {"favours_the_defect": "most", "chemical_potentials_from_elements_at_0_K_eV": {"Y": -8.29, "Zr": -9.03}, "in_equilibrium_with": ["the phases into which the crystal would decompose, in its place", "O₂ gas at 1000 K and 1 bar", "solid ZrO₂ from the Materials Project", "solid Y₂Zr₄O₁₁ from our own calculations"]}, "unpaired_electrons": {"+1": 0, "0": 1, "-1": 0}, "capture_of_a_carrier": {"charge_before": 0, "captures": "electron", "zero_phonon_line_eV": 4.94, "relaxation_energy_eV": 1.04, "mean_phonon_energy_meV": 51, "huang_rhys_factor": 20.5, "classical_barrier_to_nonradiative_capture_eV": 3.66, "emission_peak_if_radiative_eV": 3.9, "emission_width_at_300_K_eV": 0.62}}, "structure": {"cell": {"a": 5.051, "b": 5.078, "c": 5.267, "beta": 90.03}, "sites": [["Hf", "2a", 0.2324, 0, 0.032], ["Zr", "2a", 0.2341, 0.5011, 0.4687], ["O", "2a", 0.0367, 0.2498, 0.7327], ["O", "2a", 0.0386, 0.7501, 0.7709], ["O", "2a", 0.428, 0.1387, 0.3662], ["O", "2a", 0.4338, 0.6433, 0.133]], "relaxed_in": "r²SCAN", "starting_structure": "an ordered model of a disordered alloy, made by putting other elements into a structure from the Materials Project or the Crystallography Open Database and relaxing it with the learned potential PET-OMat"}, "ground_state": {"method": "r²SCAN", "program": "our DFT code", "energy_above_hull_meV_per_atom": 19, "magnetic_order": "none"}, "notes_on_the_results": {"notes": ["Aligned by the mean electrostatic potential, HSE06's valence-band top lies 0.72 eV below r²SCAN's, and its conduction-band bottom 0.42 eV above r²SCAN's, whose gap is 4.57 eV with the supercell's settings. These values leave out spin–orbit coupling, which narrows the ground state's gap by 0.03 eV. Unless it is said below, a deep level stays put while those edges move, so its depth changes by that edge's shift.", "With r²SCAN, VASP also relaxed the states that are stable or nearly so in a larger supercell, of 192 atoms whose images lie 14.3 Å apart, and corrected them likewise. That changed their energies by −0.02 eV at +1, 0.00 eV at 0 with the hole trapped, 0.00 eV at 0 with the hole trapped in another way and −0.01 eV at −1. The results include those changes, while the structures, the relaxation that follows a capture and any other state's energy are the first cell's. Counting from the valence-band top, the first cell alone gave (+1/0) unsettled at 0.47 eV; (0/−1) at 0.77 eV.", "The level (+1/0) isn't settled, since if the localised hole comes out too deep, it comes out too near the valence band. The crossing (+1/−1) doesn't depend on that, and lies 0.62 eV above the valence-band top. At the level (0/−1) the hole is localised on a single O (one with 2 Hf and 1 Zr neighbours). Its energy is taken from the orbital that it empties, in the distorted cell with that orbital filled, since r²SCAN would spread it out, and moves with the valence-band top from r²SCAN to HSE06.", "At a charge of −1, it has 7 O at 2.16 to 2.35 Å, where Zr had 7 O at 2.04 to 2.26 Å. At a charge of +1, it has 7 O at 2.12 to 2.36 Å, where Zr had 7 O at 2.04 to 2.26 Å, and lies 0.3 Å off the site, and one O atom has moved 0.9 Å off its site, and two O have formed a bond of 1.52 Å. At a charge of 0 the defect has the localised hole. 69% of its orbital is on one O, with 7% on another O nearby. The first O's 2 bonds to Hf, of 2.02 to 2.17 Å, lengthen by between 0.08 and 0.11 Å, and its bond to Zr, of 2.15 Å, lengthens by 0.15 Å.", "These energies put the crystal 19 meV per atom above its competing phases of other formulas, which is within the functional's error, so it is taken as level with them, which narrows the chemical potentials' range or fixes them.", "At a charge of 0 the defect can capture an electron from the conduction-band bottom, which frees 4.94 eV. The atoms then move, by 2.8 amu^½ Å in mass-weighted distance, and give 1.04 eV to phonons, so the emission peaks at 3.90 eV. Of that relaxation, 0.29 eV is the correction for the cell's size, mostly for the ions' polarisation beyond it. The motion and its forces are only those within the cell. By the forces that set off that motion, the phonons' mean energy is 51 meV, and so the Huang–Rhys factor is 21. That makes the band 0.54 eV wide at half its height in the cold, and 0.62 eV at 300 K. The two states' parabolas cross 3.7 eV up, which is the classical barrier to capture without light. Any error in HSE06's gap passes into these energies. Stiff modes rule the phonons' mean energy, so the Huang–Rhys factor is a lower bound. The electron is taken from its band's edge, though by this method it first traps itself in this crystal, by 0.38 eV, which would lower the zero-phonon line by as much. In our tests in GaN, this method's emission peaks were 0.15 to 0.9 eV too low.", "By this method a hole also traps itself in the perfect crystal, by 0.58 eV, so no more than the rest of its depth binds it to the defect.", "These numbers aren't settled, and are only for information. Counted from the valence-band top, the runs put the level (+1/0) at 0.49 eV.", "O₂ is taken as no richer than at 1000 K and 1 bar, and all else is at 0 K. With the Fermi level less than 3.18 eV below the conduction-band bottom its energy is below zero, so it would form until it had pushed the Fermi level back.", "The charge 0 is stable by only 0.14 eV, which is within this method's error, so it may not be stable at all. This Y has no valence electron left to give once the defect's charge is −1, so at +1 the further holes are on the host's atoms. Only the nearest neighbours are listed, so longer bonds may be left out. Where Y has a partly filled d shell, its levels are less sure, since r²SCAN misplaces such a shell. HSE06 often makes so wide a gap too narrow, by a few tenths of an eV or, in the widest, by over 2 eV, so levels may lie further from one edge or both than is given, and one just inside the true gap may be missed. The edges' error also passes into the formation energies of charged states, and of those with a shallow or localised carrier.", "The functionals r²SCAN, HSE06 and DD-RSH-CAM agree that this defect can turn positive (a donor level) or negative (an acceptor level), but not on its charges: in r²SCAN it is stable at a charge of +1, 0 and −1; in HSE06 and DD-RSH-CAM at +1 and −1. A level counts here however deep it is, and needn't dope the crystal. Further charges may be stable in DD-RSH-CAM. The one level that can be compared is (+1/−1): HSE06 and DD-RSH-CAM put it 14% and 22% of the way up their gaps, and differ by 8% of the gap. Levels that aren't settled in r²SCAN are left out of this comparison, and the functionals may differ more on those. These results aren't independent: each hybrid starts from r²SCAN's structures and spins and tries no other charge, and r²SCAN takes HSE06's band edges."]}, "run_times": {"this_property": ["Our DFT code, r²SCAN single point (12 atoms, 90 k-points): 17 s on 4 vCPUs (Intel Xeon Platinum 8488C).", "Our DFT code, HSE06 single point with band energies (12 atoms, 36 k-points, bands at 9 k-points): 2.0 min on 16 vCPUs (AMD EPYC).", "Our DFT code, r²SCAN single point with band energies (12 atoms, 128 k-points, bands at 4 k-points): 21 s on 4 vCPUs (Intel Xeon).", "Our DFT code, r²SCAN DFPT Γ-point phonons, permittivity and Born charges with their ground state (12 atoms, 90 k-points, further k-points of its own for the field's response): 1.8 min on 4 vCPUs (Intel Xeon 6975P-C).", "pydefect, finite-size charge corrections, 40 runs: 2 to 5 s each on 4 vCPUs, summing to 2.0 min.", "Its runs, timed or not, include those on the perfect crystal, and any on an element, but not those behind its hull of competing phases."]}}